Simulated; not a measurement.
{"formula": "Ca2Ni3IrP4", "space_group": "P-4m2", "property": "electric field gradients and quadrupole couplings", "method": {"name": "r²SCAN", "program": "our DFT code", "known_error": "These runs use our DFT code's usual PAW data, as the ground state did."}, "notes": ["The gradients are for atoms at rest. Vzz is the tensor's principal value of largest size. A coupling is the size of eQVzz/h, for the isotope's tabulated quadrupole moment Q (Stone, IAEA, INDC(NDS)-0833, 2021). A site's number counts its element's sites in the structure's order.", "Spin–orbit coupling is left out, which can move the gradients at and beside Ir. In our tests it moved some heavy elements' by next to nothing, and Bi's in Bi₂Se₃ by over half.", "The gradients are those of the magnetic state, whose order, uneven filling of the orbitals or slight distortion can give a site a gradient or an asymmetry that the structure's symmetry forbids. Where it makes a site's atoms differ, the largest is given. An NQR line leaves out the hyperfine field of that order, which would split it.", "The remaining notes are on the crystal's structure and ground state.", "r²SCAN can give a metal moments that are too large, or that the real one lacks, and can choose the wrong order."], "caution": "Some of these results are doubtful; see the notes after them.", "values": {"sites": {"Ca": {"Vzz_1e21_V_per_m2": 0.29, "asymmetry": 0.77, "isotope": "43Ca", "quadrupole_coupling_size_MHz": 0.289, "highest_NQR_line_MHz": 0.058}, "Ni1": {"Vzz_1e21_V_per_m2": -3.8, "asymmetry": 0.0, "isotope": "61Ni", "quadrupole_coupling_size_MHz": 14.9, "highest_NQR_line_MHz": 7.45}, "Ni2": {"Vzz_1e21_V_per_m2": 1.61, "asymmetry": 0.87, "isotope": "61Ni", "quadrupole_coupling_size_MHz": 6.3, "highest_NQR_line_MHz": 3.52}, "Ir": {"Vzz_1e21_V_per_m2": -13.1, "asymmetry": 0.0, "Vzz_axis": "along c", "isotope": "191Ir", "quadrupole_coupling_size_MHz": 259, "highest_NQR_line_MHz": 129}, "P1": {"Vzz_1e21_V_per_m2": -6.16, "asymmetry": 0.0}, "P2": {"Vzz_1e21_V_per_m2": -5.84, "asymmetry": 0.0}, "P3": {"Vzz_1e21_V_per_m2": -1.56, "asymmetry": 0.19}}}, "structure": {"cell": {"a": 3.959, "c": 9.374}, "sites": [["Ca", "2g", 0, 0.5, 0.2608], ["Ni", "1a", 0, 0, 0], ["Ni", "2g", 0, 0.5, 0.6162], ["Ir", "1b", 0.5, 0.5, 0], ["P", "1c", 0.5, 0.5, 0.5], ["P", "1d", 0, 0, 0.5], ["P", "2g", 0, 0.5, 0.8584]], "relaxed_in": "r²SCAN", "starting_structure": "a calculated one from the Alexandria database"}, "ground_state": {"method": "r²SCAN", "program": "our DFT code", "energy_above_hull_meV_per_atom": 73, "magnetic_order": "antiferromagnetic", "kind_of_order_is_decided_in_this_method": false}, "notes_on_the_results": {"notes": ["By Löwdin's projections in our DFT code, Ir's d orbitals hold 8.09 electrons, and dxy + dx²−y² − (dxz + dyz)/2 − dz² is −0.09, with z along the axis of Vzz. These counts move charge from anions to cations, so they compare only between sites with like neighbours, and to about 0.03 electron. A positive imbalance makes Vzz more positive, but uneven p orbitals, which aren't counted, often outweigh it.", "The gradient at Ir is less sure than the known error says.", "The gradient at Ni1 and Ni2 is less sure than the known error says. In our repeats of gradients over 0.3 × 10²¹ V/m² that passed our other checks, our DFT code's and VASP's sizes differed by over a quarter at 17 of 48 sites of Ni, against 4% of the sites of most other elements.", "At Ca, Ni1, Ni2, P1, P2 and P3, a coarser mesh of k-points may change the gradient by up to a quarter, or by 0.04 × 10²¹ V/m² where it is small.", "Where the asymmetry is near 1, Vzz's sign and axis say little.", "The remaining notes are on the crystal's structure and ground state.", "The magnetic order is undecided, since the lowest states are too close to rank with confidence."]}, "run_times": {"this_property": ["Our DFT code, r²SCAN single point with electric field gradients (20 atoms, 800 k-points, spin-polarised): 2.2 min on 16 vCPUs (Intel Xeon).", "Our DFT code, r²SCAN single point with electric field gradients on a coarser k-mesh as a check (20 atoms, 392 k-points, spin-polarised): 8.0 min on 4 vCPUs (Intel Xeon).", "Our DFT code, r²SCAN single point (20 atoms, 400 k-points, spin-polarised): 1.9 min on 16 vCPUs (AMD EPYC).", "Together these used 99 vCPU-minutes."]}}